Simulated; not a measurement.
{"formula": "BaPtGa6", "space_group": "P4/mmm", "property": "optical response and colour of a metal", "method": {"name": "r²SCAN", "program": "dft", "known_error": "In our tests on 21 metals, its reflectance near 633 nm missed the measured one by 4 percentage points in the median, but by 19 to 28 in copper, TiN and AuAl₂, and in an earlier test by 38 in VN."}, "notes": ["The spectrum is that of independent particles, without local fields or spin–orbit coupling. The free electrons' damping isn't calculated, but taken as 0.1 eV. The transitions between bands are smeared by 0.1 eV, and their lifetimes, which would smooth peaks and dips, are left out.", "A reflectance is a flat surface's at normal incidence, and the colour is that of its mirror reflection in daylight. They and ε are means over polarisations. The film is free-standing and has that mean ε, and the sunlight is AM1.5G. The sphere is far smaller than the wavelength, and a value for a range is a mean over photon energy. The dip is the lowest clear local minimum from 390 to 750 nm, and its place is only rough.", "The lowest plasmon is taken as the first energy at which ε₁ rises through zero with an ε₂ under 2, or under 5 if that zero is sharp. The strongest peak of energy loss can lie far higher. Over 8 eV ε₁ often grazes zero, so the plasmon can be many eV wide, and another zero could have counted. Its energy hasn't been tested against measurement."], "values": {"unscreened_plasma_energy_of_free_electrons_eV": 4.92, "least_unscreened_plasma_energy_over_polarisations_eV": 3.14, "polarisation_of_plasmon_and_onset": "across c", "lowest_plasmon_eV": 12.81, "interband_onset_eV": null, "reflectance_percent": {"450 nm": 53, "550 nm": 53, "633 nm": 57, "650 nm": 57}, "permittivity_at_633_nm": {"ε1": -5.0, "ε2": 20}, "dip_in_reflectance": {"wavelength_nm": 490, "reflectance_percent": 51}, "interband_ε2": {"0.5 eV": 66, "0.75 eV": 53, "1 eV": 41, "1.25 eV": 30, "1.5 eV": 17, "2 eV": 19, "3 eV": 16, "5 eV": 6.5}, "plasmonic_quality_−ε1/ε2_at_633_nm": 0.25, "colour_CIELAB": {"L*": 78, "a*": 3, "b*": 1, "C*": 3}, "sunlight_absorbed_by_an_opaque_piece_percent": 38, "daylight_through_a_10_nm_film_percent": 27, "width_of_hyperbolic_range_eV": 0.0, "absorption_of_a_small_sphere_in_water_um2_per_um3": {"400 to 700 nm": 15, "700 to 1350 nm": 5.4}, "mean_interband_ε2_from_800_to_2500_nm": 40}, "structure": {"cell": {"a": 4.461, "c": 8.118}, "sites": [["Ba", "1a", 0, 0, 0], ["Pt", "1b", 0, 0, 0.5], ["Ga", "2h", 0.5, 0.5, 0.1581], ["Ga", "4i", 0, 0.5, 0.335]], "relaxed_in": "r²SCAN", "starting_structure": "a calculated one from the Open Quantum Materials Database"}, "ground_state": {"method": "r²SCAN", "program": "dft", "energy_above_hull_meV_per_atom": 0, "magnetic_order": "none"}, "notes_on_the_results": {"notes": ["The free electrons' plasma energy is 4.92 eV (5.6 across c and 3.1 along c). The plasmon is given for light polarised across c, where the crystal conducts best. That polarisation's ε₁ first rises through zero at 1.64 eV, but with an ε₂ of 20 that is too damped to count as a plasmon. The lowest zero that is sharp, or has little loss, is the plasmon at 12.81 eV.", "For light polarised across c, the ε₂ of the transitions between bands is already over 1 at 0.3 eV, the lowest energy that is looked at, so no onset is given. A clear window, in which it stays under 1 just above the plasmon, is looked for only where the plasmon lies under 5 eV.", "At 633 nm, by axis, ε is −7.5 + 24i across c and −0.07 + 12i along c. Depending on the polarisation, it reflects 63% across c and 45% along c, a contrast of 18 points.", "The absorption of a small sphere of it in water has no strong, clear peak between 0.5 and 5 eV, but rises to 78 μm² per μm³ by 5 eV. The sphere's plasmon needs ε₁ near −3.5 and a small ε₂.", "From 1.97 eV to 3.31 eV, ε₁ is negative for one polarisation and positive for another, and that is the widest of several such stretches. But to count as hyperbolic it has to be larger in size than ε₂ in both, and no such range is 0.05 eV wide. Within that stretch it comes nearest at 2.24 eV, where ε is −7.2 + 18i across c and 4.5 + 11i along c."]}, "run_times": {"this_property": ["r²SCAN single point with independent-particle optics (8 atoms, 384 k-points, 57 empty bands): 12 min on 4 vCPUs (AMD EPYC)."]}}